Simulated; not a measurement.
{"material": "Zr₂Ni on O-terminated diamond(111)", "family": "contacts to diamond", "design": {"semiconductor": "diamond", "face": "(111)", "contact": "Zr2Ni", "termination": "O"}, "name": "Zr₂Ni on O-terminated diamond(111)", "semiconductor": "diamond", "semiconductor_face": "(111)", "contact": "Zr2Ni", "contact_structure": "relaxed from COD 1539772", "contact_space_group": "I4/mcm", "spin": "none, so any magnetic order is left out", "terminating_element": "O", "segregated_element": null, "method": "Periodic cells of alternating semiconductor and contact, each with two interfaces and its own orientation of the contact, which takes the strain. The learned potential PET-MAD chose each cell's endings and arrangement. Our DFT code then relaxed all but the semiconductor's middle in r²SCAN (PAW, 480 eV). A barrier joins r²SCAN's Fermi level to the bulk's HSE06 band edges through the electrostatic potential in that middle, with spin–orbit coupling in the valence edge. It and the interface energy are means of the cell's two interfaces. The interface energy is against the bulk semiconductor and the strained contact, whose strain energy is the learned potential's, at the chemical potentials given, which are in the middle of any range that is left free, and against the pure element for any added atoms. That with no reservoir has each cell at the potentials that favour it least, of those that the two crystals allow. A relaxation has settled once its forces are under 0.12 eV/Å and the next step promises under 0.03 eV, or once they are under 0.35 eV/Å and two steps have gained under 0.03 eV.", "check_against_measurements": {"summary": "This method failed its comparison with measurements on such contacts. Against published hole barriers of 38 contacts on bare or terminated diamond, it was 0.62 eV off (root mean square), and 0.31 eV too high on average. The difference between two contacts or terminations was 0.66 eV off, which ties with the 0.67 eV of predicting none. Compounds and interface energies are unchecked. That comparison came before terminated faces were made to keep their order, and a rerun of most of those cases was no better. The calculated gap is 5.30 eV, against a measured 5.47 (as quoted by Baumann and Nemanich, Journal of Applied Physics 83, 2072, 1998). So these values are this method's, and aren't known to be a real contact's.", "properties": {}}, "notes": ["with one cell, the barrier is that of the arrangement found, and another search could give a different one", "the interface energy includes the added atoms' binding, against their own gas or crystal, so it can be negative", "every interface is clean and at 0 K; the search lets the outer 3 to 4 Å of each crystal mix, which for a reactive metal can take up most or all of the contact, as that may be only 11 Å thick", "the search is short and can miss the lowest arrangement, and the barriers have no image lowering or band bending", "the k-mesh is shifted to leave out the zone's centre, so states at a band's very edge aren't sampled; a negative barrier means that the Fermi level lies in the band, and its size is rough", "VASP supplied the band edges' small steps from the k-mesh to the true extrema, and the spin–orbit shift", "each face has one terminating atom for each of its outer atoms, and the search favoured arrangements that keep that layer on it under the contact"], "electron_barrier_eV": 3.68, "hole_barrier_eV": 1.62, "hse06_band_gap_eV": 5.3, "interface_energy_J_per_m2": -4.7, "interface_energy_with_no_reservoir_J_per_m2": -4.53, "values_are": "means over the cells", "cells_without_a_result": 0, "barrier_standard_error_eV": 0.52, "barrier_standard_error_is": "from the 0.52 eV by which such a contact's cells usually scatter", "chemical_potentials_against_the_elements_eV": {"C": 0.0, "Zr": -0.23, "Ni": -0.47}, "cells": [{"contact_face": "(110)", "contact_strains_percent": [-4.0, -4.7], "area_angstrom2": 22.0, "formula": "C72Ni4O8Zr10", "electron_barrier_eV": 3.68, "hole_barrier_eV": 1.62, "interface_energy_J_per_m2": -4.7, "k_mesh": [6, 6, 1], "largest_force_eV_per_angstrom": 0.255, "relaxation_settled": true, "thickest_mixed_layer_angstrom": 0.0, "contact_atoms": 14, "contact_atoms_over_3.6_angstrom_from_the_semiconductors": 8, "structure_from_the_learned_potential": {"lattice_angstrom": [[5.035, 0.0, 0.0], [-2.518, 4.361, 0.0], [-1.418, -0.514, 32.345]], "species": ["Zr", "Zr", "Zr", "O", "O", "O", "O", "C", "C", "C", "C", "C", "C", "C", "C", "C", "C", "C", "C", "C", "C", "C", "C", "C", "C", "C", "C", "C", "C", "C", "C", "C", "C", "C", "C", "C", "C", "C", "C", "C", "C", "C", "C", "C", "C", "C", "C", "C", "C", "C", "C", "C", "C", "C", "C", "C", "C", "C", "C", "C", "C", "C", "C", "C", "C", "C", "C", "C", "C", "C", "C", "C", "C", "C", "C", "C", "C", "C", "C", "O", "O", "O", "O", "Zr", "Zr", "Zr", "Ni", "Ni", "Zr", "Zr", "Zr", "Zr", "Ni", "Ni"], "cartesian_positions_angstrom": [[-1.104, 3.549, -11.628], [3.989, 0.631, -10.516], [1.376, 2.113, -10.35], [-0.925, 3.439, -9.398], [2.705, 1.356, -9.076], [1.559, 3.555, -8.904], [0.241, 1.238, -8.888], [-0.611, 3.262, -8.019], [0.787, 3.905, -7.834], [3.17, 1.086, -7.828], [-0.461, 1.734, -7.83], [-1.228, 3.622, -6.457], [1.233, 3.644, -6.414], [2.57, 1.428, -6.424], [-0.016, 1.479, -6.412], [2.524, 4.361, -5.986], [1.271, 2.179, -5.98], [-0.002, 4.362, -5.842], [-1.256, 2.19, -5.84], [-2.516, 4.36, -4.386], [1.267, 2.173, -4.384], [-1.259, 2.195, -4.337], [-0.01, 4.357, -4.34], [1.253, 0.723, -3.851], [0.01, 2.903, -3.84], [3.78, 0.729, -3.854], [2.512, 2.914, -3.853], [1.259, 0.727, -2.313], [0.0, 2.907, -2.313], [3.777, 0.727, -2.313], [2.518, 2.907, -2.313], [2.518, 1.454, -1.799], [1.259, 3.634, -1.799], [0.0, 1.454, -1.799], [-1.259, 3.634, -1.799], [2.518, 1.454, -0.257], [1.259, 3.634, -0.257], [0.0, 1.454, -0.257], [-1.259, 3.634, -0.257], [-1.259, 2.18, 0.257], [-2.518, 4.361, 0.257], [1.259, 2.18, 0.257], [0.0, 4.361, 0.257], [-1.259, 2.18, 1.799], [-2.518, 4.361, 1.799], [1.259, 2.18, 1.799], [0.0, 4.361, 1.799], [0.0, 2.907, 2.313], [1.259, 0.727, 2.313], [2.518, 2.907, 2.313], [3.777, 0.727, 2.313], [-0.004, 2.909, 3.846], [1.249, 0.729, 3.861], [2.519, 2.906, 3.841], [3.768, 0.731, 3.856], [1.261, 3.627, 4.354], [-1.264, 3.627, 4.358], [-0.01, 1.464, 4.369], [2.511, 1.46, 4.364], [-1.26, 3.626, 5.887], [1.256, 3.632, 5.889], [2.504, 1.469, 5.908], [-0.006, 1.46, 5.926], [2.511, 0.002, 6.368], [2.521, 4.348, 6.386], [1.252, 2.191, 6.444], [-1.271, 2.185, 6.445], [2.507, 0.009, 7.853], [-2.521, 4.349, 7.885], [-1.269, 2.182, 8.066], [1.25, 2.186, 8.062], [3.776, 0.68, 8.426], [1.244, 0.688, 8.429], [-0.011, 2.955, 8.499], [2.508, 2.93, 8.559], [3.769, 0.166, 9.868], [1.246, 0.17, 9.873], [-0.012, 3.639, 9.885], [2.508, 3.647, 10.074], [3.694, 1.024, 10.932], [1.334, 1.017, 10.945], [-0.01, 3.099, 11.132], [2.497, 3.287, 11.458], [-0.009, 1.56, 12.394], [2.531, 0.214, 12.567], [2.506, 3.065, 13.684], [1.232, 0.868, 14.732], [-0.011, 3.042, 14.713], [3.767, 0.874, 15.633], [1.266, 2.333, 17.198], [-1.258, 3.785, 17.199], [3.772, 0.869, 18.766], [-0.022, 3.032, 19.66], [1.241, 0.868, 19.679]]}, "structure_relaxed_in_r2scan": {"lattice_angstrom": [[5.035, 0.0, 0.0], [-2.518, 4.361, 0.0], [-1.407, -0.548, 32.257]], "species": ["Zr", "Zr", "Zr", "O", "O", "O", "O", "C", "C", "C", "C", "C", "C", "C", "C", "C", "C", "C", "C", "C", "C", "C", "C", "C", "C", "C", "C", "C", "C", "C", "C", "C", "C", "C", "C", "C", "C", "C", "C", "C", "C", "C", "C", "C", "C", "C", "C", "C", "C", "C", "C", "C", "C", "C", "C", "C", "C", "C", "C", "C", "C", "C", "C", "C", "C", "C", "C", "C", "C", "C", "C", "C", "C", "C", "C", "C", "C", "C", "C", "O", "O", "O", "O", "Zr", "Zr", "Zr", "Ni", "Ni", "Zr", "Zr", "Zr", "Zr", "Ni", "Ni"], "cartesian_positions_angstrom": [[-1.111, 3.538, -11.553], [3.998, 0.622, -10.573], [1.38, 2.106, -10.351], [-0.944, 3.439, -9.42], [2.705, 1.342, -9.091], [1.544, 3.549, -8.905], [0.22, 1.242, -8.897], [-0.621, 3.26, -8.036], [0.778, 3.903, -7.847], [3.162, 1.079, -7.846], [-0.474, 1.728, -7.842], [-1.24, 3.618, -6.462], [1.226, 3.637, -6.426], [2.565, 1.424, -6.424], [-0.022, 1.476, -6.421], [2.514, 4.358, -5.992], [1.267, 2.174, -5.985], [-0.014, 4.353, -5.848], [-1.263, 2.19, -5.847], [-2.515, 4.355, -4.392], [1.266, 2.176, -4.394], [-1.261, 2.186, -4.345], [-0.008, 4.356, -4.345], [1.254, 0.729, -3.861], [0.004, 2.901, -3.848], [3.778, 0.724, -3.854], [2.514, 2.906, -3.858], [1.259, 0.727, -2.313], [0.0, 2.907, -2.313], [3.777, 0.727, -2.313], [2.518, 2.907, -2.313], [2.518, 1.454, -1.799], [1.259, 3.634, -1.799], [0.0, 1.454, -1.799], [-1.259, 3.634, -1.799], [2.518, 1.454, -0.257], [1.259, 3.634, -0.257], [0.0, 1.454, -0.257], [-1.259, 3.634, -0.257], [-1.259, 2.18, 0.257], [-2.518, 4.361, 0.257], [1.259, 2.18, 0.257], [0.0, 4.361, 0.257], [-1.259, 2.18, 1.799], [-2.518, 4.361, 1.799], [1.259, 2.18, 1.799], [0.0, 4.361, 1.799], [0.0, 2.907, 2.313], [1.259, 0.727, 2.313], [2.518, 2.907, 2.313], [3.777, 0.727, 2.313], [-0.001, 2.904, 3.851], [1.26, 0.727, 3.859], [2.516, 2.906, 3.847], [3.777, 0.728, 3.858], [1.257, 3.628, 4.363], [-1.26, 3.626, 4.359], [-0.0, 1.457, 4.372], [2.519, 1.461, 4.377], [-1.261, 3.628, 5.891], [1.261, 3.625, 5.898], [2.52, 1.461, 5.927], [0.004, 1.455, 5.926], [2.517, -0.004, 6.384], [2.519, 4.349, 6.397], [1.262, 2.184, 6.458], [-1.256, 2.187, 6.457], [2.522, 0.012, 7.87], [-2.516, 4.35, 7.894], [-1.252, 2.184, 8.076], [1.262, 2.188, 8.069], [3.792, 0.688, 8.445], [1.249, 0.694, 8.441], [0.006, 2.952, 8.517], [2.52, 2.929, 8.568], [3.778, 0.166, 9.884], [1.266, 0.169, 9.886], [0.003, 3.639, 9.906], [2.522, 3.642, 10.09], [3.7, 1.02, 10.935], [1.339, 1.019, 10.941], [-0.001, 3.114, 11.15], [2.516, 3.281, 11.477], [-0.004, 1.568, 12.39], [2.538, 0.228, 12.624], [2.512, 3.064, 13.612], [1.277, 0.871, 14.756], [0.022, 3.04, 14.716], [3.824, 0.88, 15.58], [1.388, 2.359, 17.156], [-1.186, 3.802, 17.151], [3.824, 0.859, 18.737], [0.016, 3.015, 19.56], [1.273, 0.842, 19.581]]}}], "notes_on_the_results": {"notes": ["the search could add or remove atoms at the chemical potentials given, as if from a reservoir, and the interface energy includes what that gained; had the two crystals been their only source, with pure elements left over, the same cells would give −4.53 J/m², or less if those elements reacted in turn"]}, "run_times": ["structure search with the learned potential PET-MAD (94 atoms): 697 s on 16 vCPUs (AMD EPYC).", "r²SCAN relaxation in our DFT code (94 atoms): 215 s on 16 vCPUs (Intel Xeon).", "r²SCAN single point in our DFT code (94 atoms): 211 s on 16 vCPUs (Intel Xeon)."]}